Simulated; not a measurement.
{"formula": "HfNi2Sn2", "space_group": "P4/nmm", "property": "Mössbauer parameters", "of": {"nucleus": "119Sn"}, "method": {"name": "r²SCAN", "program": "dft", "known_error": "In our tests its isomer shifts missed 27 measured ones by 0.12 mm/s on average, and its splittings were typically a quarter off, and too large for tin(II)."}, "notes": ["The parameters are for atoms at rest. Velocities are for the γ ray of 23.87 keV. The splitting has the sign of eQVzz, for the excited level's tabulated quadrupole moment Q of −132 mb (Stone, IAEA, INDC(NDS)-0833, 2021). A site's number counts its element's sites in the structure's order.", "The isomer shift is against CaSnO₃ or SnO₂, from the density at the nucleus by a straight line that is fitted to the measured shifts of 27 sites. How well it ranks similar crystals hasn't been tested.", "Spin–orbit coupling is left out, which can move the gradients at and beside Hf and Sn. In our tests it moved some heavy elements' by next to nothing, and Bi's in Bi₂Se₃ by over half."], "values": {"sites": {"Sn1": {"isomer_shift_mm_per_s": 1.6, "quadrupole_splitting_mm_per_s": 0.49, "Vzz_1e21_V_per_m2": -5.89, "asymmetry": 0, "Vzz_axis": "along c"}, "Sn2": {"isomer_shift_mm_per_s": 1.46, "quadrupole_splitting_mm_per_s": 0.14, "Vzz_1e21_V_per_m2": -1.69, "asymmetry": 0, "Vzz_axis": "along c (towards a neighbouring Ni)"}}, "mean_isomer_shift_mm_per_s": 1.53}, "structure": {"origin_choice": 2, "cell": {"a": 4.135, "c": 10.532}, "sites": [["Hf", "2c", 0.25, 0.25, 0.2018], ["Ni", "2a", 0.75, 0.25, 0], ["Ni", "2c", 0.25, 0.25, 0.6393], ["Sn", "2b", 0.75, 0.25, 0.5], ["Sn", "2c", 0.25, 0.25, 0.8664]], "relaxed_in": "r²SCAN", "starting_structure": "a guess, made by putting other elements into a known structure and scaling its cell"}, "ground_state": {"method": "r²SCAN", "program": "dft", "energy_above_hull_meV_per_atom": 355, "magnetic_order": "none"}, "notes_on_the_results": {"notes": ["By Löwdin's projections, Sn1's valence shell holds 1.35 s and 2.93 p electrons, of which the p orbital along the axis of Vzz holds 1.13 electrons, and the two across it 0.90 each on average; Sn2's valence shell holds 1.34 s and 3.29 p electrons, of which the p orbital along the axis of Vzz holds 1.09 electrons, and the two across it 1.10 each on average. These counts move charge from anions to cations, so they compare only between sites with like neighbours, and to about 0.03 electron. In our tests such counts followed large changes of a gradient, but not always those of about 10%. In a few test crystals an s electron was worth about +3.6 mm/s of shift, and a p electron −0.4."]}, "run_times": {"this_property": ["r²SCAN single point with electric field gradients (10 atoms, 2,250 k-points): 27 s on 16 vCPUs (AMD EPYC).", "r²SCAN single point with electric field gradients (10 atoms, 1,014 k-points): 45 s on 4 vCPUs (AMD EPYC).", "r²SCAN single point (10 atoms, 486 k-points): 37 s on 4 vCPUs (AMD EPYC).", "Together these used 13 vCPU-minutes."]}}